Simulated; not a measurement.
{"film": "amorphous In–Ga–Zn oxide (In:Ga:Zn = 5:1:6)", "defect": "one added H", "method": "Plane-wave PAW DFT in VASP 6.6.1, with the potentials In_d, Ga_d_GW, Zn, O and H, at 450 eV, in a periodic amorphous cell of about 72 metal atoms, made self-consistent at the one k-point (¼, ¼, ¼). Each run begins with a rough one in PBEsol, which in a charged cell gives a BRMIX warning, as it starts from neutral atoms. Every run is a single point at a structure that r²SCAN relaxed in our DFT code, in a cell that a learned potential had quenched. A defect's structure is a minimum from a search about one site. It needn't be the lowest there, nor its charge the stable one. The cell has one defect for about 100 O, and a uniform background cancels any charge. Its O are matched to the perfect film's by the least movement, which also names any vacant site, and a distance from the defect is from the nearest of that site and its H. The O K edge is the absorption of X-rays by one O's 1s electron, in the dipole approximation, as the mean of three polarisations. The cell is made self-consistent, without spin, with a whole 1s electron or half of one taken from that O and from the cell, in the meta-GGA r²SCAN or LAK. With that density held, the empty levels are found at four special k-points. A line's energy is its level, plus the cost in total energy of the whole hole in the same functional, plus one constant for each method, which puts crystalline ZnO's highest peak at 537.6 eV, the median of seven published spectra, which span 1.1 eV. Lines are Gaussians, 1 eV wide at half height, and there are no vibrations or excitations of a second electron. Everything is for 528 to 548 eV. The edge is where the cross-section first reaches 0.25 Mb, the mean energy is weighted by it, and a peak is a maximum that stands out by 3% of the highest. An initial-state shift is the depth of r²SCAN's 1s level with no hole, less the mean in the perfect cell. For that, the levels of the half of the atoms that lie furthest from the defect are aligned with the perfect cell's. The O is the hydroxyl's, or at a vacancy the one within 4 Å whose level the vacancy changes most, up or down. It's compared with the O at the same site of the perfect film. A film's spectrum would be the mean over all its O. The initial-state shifts aren't corrected for the charged defect's periodic images or background. In, Ga and Zn count as bonded to O within 2.65, 2.35 and 2.5 Å, and to H within 2.45, 2.2 and 2.25, and H to O within 1.3.", "film's_making": "The film is modelled by 7 cubic, periodic and stoichiometric cells of 162 atoms, with no surface and no hydrogen of their own. A learned potential cooled each from a melt, at 10 K/ps from 1,900 to 700 K, at no pressure. 1 more of this film's cells was dropped for beginning to crystallise. r²SCAN relaxed the cells to zero pressure, though a cube keeps a shear stress of about 1 GPa, and aged them: it put a vacancy (neutral, and +2) or a proton at each O, or a hydride beside each metal atom, relaxed, undid that and relaxed again, and kept any form that was over 0.04 eV lower with no O–O or metal–metal bond. A wider search can still find lower ones. A sputtered or ALD film isn't made so, and its structure may differ.", "known_errors": "At three sites in r²SCAN with a whole hole, a 3×3×3 mesh in place of the four k-points changed the cross-section by 1% on average, and moved the edge and peaks by at most 0.1 eV, though a faint peak can come or go. No larger cell was tried, and no second code has repeated a spectrum.", "lab_check": "Six measured peaks of crystalline β-Ga₂O₃, In₂O₃ and Mg(OH)₂ were compared with our nearest ones. On the scale that we had fixed beforehand, from the highest peaks of ZnO and MgO, r²SCAN's with a whole hole were 1.0 eV off on average, or 30% of the peaks' spacing, which misses our bar of 15%. That matched different peaks of MgO, so after seeing the spectra we set the scale here on ZnO alone. On it the miss is 0.5 eV (15%) with a whole hole in either functional, which is no fresh test. Half a hole does as well on the oxides, but gives no separate first peak in the hydroxide. The heights weren't checked, and we found no measured spectrum of a film like these or of a defect.", "series": "O K edges: added H atoms in amorphous In–Ga–Zn oxide (In:Ga:Zn = 5:1:6)", "cell": {"name": "cell 3, site 97", "atoms_with_no_defect": "In30 Ga6 Zn36 O90", "side_Å": 12.78, "film's_density_g/cm³": 6.14}, "charge": "+1", "hydrogen_is": "a hydroxyl", "atoms_within_4_Å_of_the_defect_or_described_below,_by_their_numbers_in_this_cell,_xyz_in_Å": "H 162: 0.00 0.00 0.00; O 80: -0.23 0.04 0.97; O 125: 0.38 0.00 -1.59; Zn 55: 1.58 0.67 1.72; Zn 52: -0.94 2.02 1.10; In 17: -1.70 -1.65 0.82; Zn 54: 2.24 -0.33 -1.12; Ga 35: -0.45 1.62 -2.01; O 118: -1.70 1.96 -0.72; O 158: 2.51 1.17 0.10; O 159: -2.27 -1.52 -1.18; O 111: 2.50 -2.10 -0.39; Zn 65: -3.22 0.74 -0.67; In 6: -0.27 -1.23 -3.15; O 152: 2.20 -1.09 2.35; O 155: 0.51 3.26 0.90; O 94: -3.21 -0.01 1.21; O 98: -0.61 -3.59 -0.07; O 97: -0.81 -2.53 2.57; Zn 37: 1.20 -3.50 -0.79; O 150: -1.37 1.98 3.00; O 144: 0.66 3.04 -2.30; O 72: -1.15 0.92 -3.61; In 13: 2.10 3.25 -0.63", "O": "atom 80", "is": "a hydroxyl's O", "neighbours_(and_how_many_O_each_metal_has)": "Zn at 2.06 Å (4 O), Zn at 2.11 Å (4 O), In at 2.25 Å (6 O); H at 1.001 Å", "from_the_defect_Å": 1.0, "in_the_perfect_film": "Zn at 1.93 Å (4 O), Zn at 1.96 Å (4 O), In at 2.09 Å (6 O)", "moved_from_there_Å": 0.49, "initial-state_shift_in_r²SCAN_eV": 0.76, "of_which_the_change_from_the_perfect_film_eV": 1.42, "absorption_in_the_perfect_film": {"cross-section_in_Mb_at_every_0.5_eV_from_528_eV": {"r²SCAN, whole hole": "0.00 0.00 0.00 0.01 0.03 0.08 0.17 0.27 0.45 0.67 0.87 1.01 0.90 0.69 0.59 0.58 0.61 0.66 0.74 0.74 0.67 0.57 0.50 0.46 0.51 0.58 0.59 0.49 0.42 0.41 0.41 0.40 0.38 0.34 0.33 0.36 0.40 0.43 0.42 0.40 0.40", "r²SCAN, half a hole": "0.00 0.00 0.01 0.03 0.08 0.13 0.19 0.30 0.46 0.63 0.84 1.01 0.96 0.81 0.72 0.72 0.74 0.78 0.85 0.90 0.81 0.69 0.58 0.57 0.65 0.74 0.70 0.60 0.55 0.52 0.50 0.47 0.42 0.39 0.40 0.44 0.47 0.46 0.45 0.44 0.46", "LAK, whole hole": "0.00 0.00 0.00 0.01 0.03 0.09 0.18 0.29 0.48 0.69 0.89 1.00 0.86 0.66 0.57 0.56 0.58 0.64 0.72 0.72 0.65 0.54 0.48 0.44 0.48 0.56 0.57 0.48 0.41 0.41 0.40 0.40 0.37 0.33 0.33 0.35 0.40 0.42 0.41 0.39 0.39"}, "peaks_in_eV_(and_Mb)": {"r²SCAN, whole hole": "533.5 (1.02), 537.2 (0.75), 540.8 (0.60)", "r²SCAN, half a hole": "533.6 (1.02), 537.4 (0.90), 540.6 (0.74)", "LAK, whole hole": "533.5 (1.00), 537.2 (0.73), 540.8 (0.58), 546.5 (0.42)"}, "edge_eV": {"r²SCAN, whole hole": 531.41, "r²SCAN, half a hole": 531.3, "LAK, whole hole": 531.35}, "mean_energy_eV": {"r²SCAN, whole hole": 538.52, "r²SCAN, half a hole": 538.64, "LAK, whole hole": 538.48}}, "absorption_with_the_defect": {"cross-section_in_Mb_at_every_0.5_eV_from_528_eV": {"r²SCAN, whole hole": "0.00 0.00 0.00 0.00 0.00 0.00 0.00 0.00 0.02 0.07 0.16 0.27 0.46 0.69 0.84 0.86 0.78 0.76 0.73 0.77 0.94 1.27 1.56 1.43 1.22 1.06 0.79 0.57 0.52 0.46 0.39 0.32 0.30 0.29 0.28 0.29 0.31 0.31 0.32 0.32 0.32", "r²SCAN, half a hole": "0.00 0.00 0.00 0.00 0.00 0.00 0.00 0.02 0.06 0.11 0.17 0.26 0.39 0.58 0.79 0.82 0.74 0.65 0.63 0.68 0.77 0.96 1.15 1.22 1.25 1.36 1.39 1.34 1.17 0.86 0.60 0.49 0.44 0.38 0.37 0.38 0.38 0.39 0.39 0.40 0.39", "LAK, whole hole": "0.00 0.00 0.00 0.00 0.00 0.00 0.00 0.00 0.02 0.07 0.15 0.25 0.43 0.67 0.84 0.86 0.80 0.77 0.74 0.75 0.90 1.22 1.55 1.46 1.20 1.02 0.79 0.56 0.49 0.45 0.39 0.33 0.29 0.29 0.28 0.29 0.31 0.31 0.31 0.32 0.32"}, "peaks_in_eV_(and_Mb)": {"r²SCAN, whole hole": "535.3 (0.87), 539.1 (1.56)", "r²SCAN, half a hole": "535.3 (0.83), 540.8 (1.39)", "LAK, whole hole": "535.3 (0.87), 539.1 (1.57)"}, "edge_eV": {"r²SCAN, whole hole": 533.41, "r²SCAN, half a hole": 533.47, "LAK, whole hole": 533.49}, "mean_energy_eV": {"r²SCAN, whole hole": 539.37, "r²SCAN, half a hole": 540.03, "LAK, whole hole": 539.39}}, "change_from_the_perfect_film_eV": {"edge": {"r²SCAN, whole hole": 2.01, "r²SCAN, half a hole": 2.17, "LAK, whole hole": 2.15}, "mean energy": {"r²SCAN, whole hole": 0.85, "r²SCAN, half a hole": 1.39, "LAK, whole hole": 0.91}}, "run_times": ["r²SCAN ground state, with core levels and field gradients, in VASP, 2 runs (162 to 163 atoms): 588 to 695 s each on 16 vCPUs (AMD EPYC).", "r²SCAN single point with a core hole, and its absorption at that density, in VASP, 2 runs (162 to 163 atoms): 1,689 to 2,069 s each on 16 vCPUs (AMD EPYC).", "r²SCAN single point with half a core hole, and its absorption at that density, in VASP, 2 runs (162 to 163 atoms): 2,026 to 2,730 s each on 16 vCPUs (Intel Xeon).", "LAK single point with a core hole, and its absorption at that density, in VASP, 2 runs (162 to 163 atoms): 1,304 to 2,205 s each on 16 vCPUs (Intel Xeon).", "LAK ground state, with core levels and field gradients, in VASP, 2 runs (162 to 163 atoms): 673 to 679 s each on 16 vCPUs (AMD EPYC)."]}